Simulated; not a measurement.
{"title": "Selective deposition: Mo(CO)₆ [hexacarbonylmolybdenum] on a layer of the inhibitor Hhfac [hexafluoroacetylacetone (enol)] on bare Mo(110)", "layer": {"each_molecule_binds_by": "Hhfac → C₅HO₂F₆* + ½ H₂", "molecules_in_the_full_cell": 4, "molecules_per_nm2": 2.6, "note": "The layer is taken as given here, whether or not it would form and last at a process's temperature."}, "notation": "A star marks what is bound to the surface, and an inhibitor's group is written as its formula in square brackets.", "series": [{"series": "Selective deposition: Mo(CO)₆ [hexacarbonylmolybdenum] on a layer of Hhfac [hexafluoroacetylacetone (enol)] on each surface", "what_changes": "the surface"}, {"series": "Selective deposition: each precursor on a layer of Hhfac [hexafluoroacetylacetone (enol)] on bare Mo(110)", "what_changes": "the precursor"}, {"series": "Selective deposition: Mo(CO)₆ [hexacarbonylmolybdenum] on a layer of each inhibitor on bare Mo(110)", "what_changes": "the inhibitor"}], "method": {"slab": "The slab was cut from the bulk crystal, with 4 atomic layers. The lowest 2 are held at the bulk's places. Its pattern was then repeated in a wider cell. Learned potentials proposed the layer's packing. For this record DFT relaxed all but the 44 held atoms of the slab's 144 (Mo₈₈C₂₀H₄O₈F₂₄), in a periodic cell of 12.96 by 13.34 Å at 117° (1.54 nm²) that is 32.5 Å high. Those atoms and that height are the full layer's.", "dft": "Plane-wave PAW DFT, with a cutoff of 570 eV (around which the plane waves fade out), a 2×2 mesh of k-points shifted from Γ by 0.5 and 0.5 of a step, Gaussian smearing of 0.2 eV and a dipole correction. Each gas is one molecule in a box, at the same cutoff. Structures were converged on r²SCAN+rVV10's own forces, to 0.05 eV/Å, or at worst 0.1, unless a doubt says otherwise, by our optimiser, in which a learned potential only chooses the next point. Each energy is then a single point with a search for lower electronic states, magnetic ones included. The values in optB88-vdW and rev-vdW-DF2 are such single points on r²SCAN+rVV10's structures, and not those methods' own minima or saddles.", "search": "The structures were proposed by the potential PET-MAD (PET-MAD-S 1.6, learned from r²SCAN without spin), with D3(BJ) added. For binding, the whole precursor was dropped on the layer from up to 32 starts, and the lowest were briefly annealed with the layer. A reaction's own start counts as bound too, unless the potential's way in to it has a hump that would hinder it. A lower start behind such a hump is noted, or listed as a reaction if it binds by over 1.8 eV. Each search's energies count from the lowest, in DFT, of a few forms of the layer alone, among them any lower one that it had itself made. These reactions were searched, unless a note says otherwise: the sort that is fastest on the clean face and up to two others, at the roomiest places that the layer leaves, and the likeliest of a few sorts of attack on the inhibitor. For each, the precursor was lowered into the layer from up to 32 starts, held with its bonds half made, and annealed. The lowest structures were climbed to saddles, or scanned along those bonds. Where the top was low, the precursor was also drawn back out by stages, to look for a higher point on its way in. DFT then converged the best path's top and its products, but didn't follow the path between them. A saddle has a negative curvature in DFT along the reacting bonds, and may have soft unstable motions besides. Where none was reached, the top is a structure that springs held, without the springs' energy, which can lie above or below the true saddle. Where the way in has a top too, the values are for the one whose free energy at 500 K is estimated to be higher, and each rate takes whichever is higher by its own method and temperature. A second learned potential also annealed some of the best structures, and its structure is used where DFT found that clearly lower. A lower pose or path, or another reaction altogether, may exist.", "states": "All of these are r²SCAN+rVV10's, unless a key names another method. An atom's number is its place in the cell, and a bonded neighbour is any atom within about 1.3 times the sum of the covalent radii, which at a saddle can be a mere contact. Energies count from the surface before the step, with any arriving gas far away. The dipole is the whole cell's, and is positive where its positive end is on top. The room above a site is the mean distance to the inhibitors' nearest heavy atom from points 1.5, 3 and 4.5 Å above it, each counted up to 6 Å. Positions are those of the precursor and the atoms that hold it, with the vacuum along +z.", "rates": "Rates are by transition-state theory, from each named method's energies on r²SCAN+rVV10's structures, with a value for each temperature. The spread is the range of the methods' logarithms. rev-vdW-DF2 and optB88-vdW are close kin, so their agreement shows little. Gases are ideal, with their translation, rigid rotation, symmetry number and spin. Estimated vibrations come from a rule of ours, which turns a gas's rigid motions into soft vibrations and is fitted to calculated ones, so their prefactors are only typical ones. On 919 calculated states, most of them outside that fit, it misses the free energy's thermal part by 12% on average (about 13-fold in a rate at 280 °C), and by far more with bulky ligands, so it's shifted to match a like calculated state where there is one. For a bulky precursor that is bonded or reacting on an insulator's layer, that shift instead comes from fits of ours to how tightly its structure is held, made on about 4,000 calculated states. With each face left out in turn, they miss those states' thermal part by 5% on average (about threefold in a rate at 250 °C). They're less sure in the most crowded states, and at a top that is no saddle. On a conductor's layer the same fits are used, and are less sure, since they were made on insulators. They're corrected there by half of their mean miss on the clean face, for that precursor or else for others. Every site is taken to cover 0.2 nm², to match the calculated one, to ignore its neighbours and to trap each molecule that strikes it while it's empty. Desorption follows from that by detailed balance. “At once” marks a constant over kT/h, about 10¹³ s⁻¹, where this theory fails and no spread is given. A reaction's rate is how fast an unreacted site is converted for good, if that were its only reaction. A product can fall back until its by-product leaves, or until a further step uses it up, which is assumed to take a second. Only the time that a site spends unreacted is counted, so a rate can exceed that step's. The rate includes the wait for a molecule, so it can't exceed the collisions, and methods that all reach that limit may still differ on the barrier. Tunnelling, other conformers and a weakly bound molecule's free gliding are left out, so the spread isn't the whole error. These are single steps on an ideal face, and not rates of growth."}, "known_errors": ["This method's transition states missed our check against measurements: r²SCAN+rVV10 put 18 of 19, mostly of small molecules on silicon and metals, lower against the gas than experiments do, and was off by 0.38 eV on average (76% of their mean size, or 3.7 decades in a rate at 250 °C), and rev-vdW-DF2 by 0.30 eV (59%). A second check judged r²SCAN+rVV10's mean errors by pass marks that we fixed beforehand. Its measurements are mostly of small molecules, and its desorptions mostly of weakly bound ones, near 200 K. The 55 free-energy barriers to desorption from metals were 22% off, mostly too high, which passes, but is no better than guessing one value for all (rev-vdW-DF2 was 30% off, mostly too low, and misses). Without Au and Ag r²SCAN+rVV10's error is 32%, which would miss. The 31 on bare oxides and graphite were 18% off, which passes (rev-vdW-DF2 was 29% off, and misses). The 20 prefactors of desorption were 1.5 decades off, mostly too high, which only just passes, but is no better than guessing one value for all. The 16 free-energy barriers to a first reaction on metals were 26% off, mostly too low, which misses (rev-vdW-DF2 was 26% off, mostly too low, and misses). The 14 free-energy barriers to a layer's decomposition on metals were 51% off, mostly too high, which misses, and is no better than guessing one value for all (rev-vdW-DF2 was 50% off, and misses). The worst was four times too high, in a perfect layer that left its fragments no free site, and 3 more layers gave no value. The 10 chances that a precursor reacts at a collision were 4.2 decades off, too high in 8, which misses, and is no better than guessing one value for all (rev-vdW-DF2 was 4.0 decades off, too high in 8, and misses). About half of those references are our estimates from the dose that saturates a face, whereas the calculation is for its best site. The 12 chances that H₂ or CH₄ reacts at a collision with a metal were 1.6 decades off, too high in 12, which passes (rev-vdW-DF2 was 1.0 decades off, too high in 10, and passes). The 43 full layers' densities were 27% off, which misses. On metals the outcome was right for 42 of 43 molecules that react on heating, and 18 of 27 that leave whole, which misses. Another 5 of its slowest cases hadn't ended. No rate was checked for a precursor of Mo, Ru or Hf, on a native oxide, or for any precursor on a layer.", "The layer is one packing in a small periodic cell, on an ideal slab, and a missing molecule repeats in every cell. A real layer has a range of gaps, and boundaries and dirt, and can spread aside to make room. A co-reactant can also change it, as by hydrolysing a silane's remaining ligands. So these numbers don't say whether a real film grows. No barrier in a layer has been checked against a measurement.", "Forty cases on layers were searched again, from another seed and with twice the effort. In r²SCAN+rVV10, 76 bound states moved by 0.06 eV on average (5% of the binding), and three were lower by 0.2 to 0.9 eV. 126 reactions' tops moved by 0.15 eV (13% of their mean distance from the gas's level): 12 were lower by 0.2 to 1.3 eV, and 14 higher by 0.2 to 1.0. So the fastest rate at 250 °C moved over a hundredfold on 17 of 75 faces. Both searches share their potentials and their rules for sites, and can miss the same path.", "Outside the rates, energies are electronic ones, extrapolated to no smearing, with no zero-point, thermal or entropy terms and no spin–orbit coupling. They hold for this slab and coverage, and the slab's size wasn't varied for this case.", "These are calculated steps on ideal slabs, and no forecast of whether or where a film grows, even where the methods agree. A rule that we built on such steps called 22 of 50 published cases of selective deposition rightly (44%), where always saying “no selectivity” gets 25."], "on_the_full_layer": {"the_layer_alone": {"room_above_the_roomiest_site_Å": 2.1, "work_function_eV": 5.13, "dipole_e_Å": -0.25}, "binding": {"value": {"quantity": "adsorption energy of the whole precursor, which is negative where it binds", "eV": {"r²SCAN+rVV10": -0.49, "optB88-vdW": -0.55, "rev-vdW-DF2": -0.31}, "agreement": "The slab's 3 methods with dispersion agree on the sign, and span 0.24 eV, or 49% of r²SCAN+rVV10's value."}, "held_by": "no bond or hydrogen bond, going by distances", "shortest_distances_Å": {"its O to an inhibitor's F": 2.86}, "height_of_its_Mo_above_the_undisturbed_layer's_highest_heavy_atom_Å": 2.1, "bader_charge_of_the_bound_molecule_e": 0.02}, "reactions": [{"sort": "scission of its Mo–CO bond", "equation": "Mo(CO)₆ → Mo(CO)₅* + CO*"}, {"sort": "an attack at a lone pair of the inhibitor's O", "equation": "[C₅HF₆O₂]* + Mo(CO)₆ → [C₅HF₆O₂]Mo(CO)₅* + CO", "outcome": "DFT converged a saddle.", "doubts": ["Its way in between the inhibitors wasn't followed all the way from the gas, and may have a higher point.", "Its by-product was started where a simple model of dispersion holds it well, so it may bind more strongly elsewhere on the surface.", "Some of these results are doubtful; see the notes after them."], "values": [{"quantity": "energy of the saddle, from the layer and the gas apart", "eV": {"r²SCAN+rVV10": 3.03, "optB88-vdW": 2.82, "rev-vdW-DF2": 3.17}, "agreement": "The slab's 3 methods with dispersion agree on the sign, and span 0.35 eV, or 12% of r²SCAN+rVV10's value."}, {"quantity": "barrier, from the bound precursor to the saddle", "eV": {"r²SCAN+rVV10": 3.52, "optB88-vdW": 3.37, "rev-vdW-DF2": 3.49}, "agreement": "The slab's 3 methods with dispersion span 0.15 eV, or 4% of r²SCAN+rVV10's value."}, {"quantity": "reaction energy with all the products on the surface, from the layer and the gas apart", "eV": {"r²SCAN+rVV10": 2.52, "optB88-vdW": 2.29, "rev-vdW-DF2": 2.68}, "agreement": "The slab's 3 methods with dispersion agree on the sign, and span 0.39 eV, or 15% of r²SCAN+rVV10's value."}, {"quantity": "reaction energy with its last product in the gas, from the layer and the gas apart", "eV": {"r²SCAN+rVV10": 2.7, "optB88-vdW": 2.51, "rev-vdW-DF2": 2.82}, "agreement": "The slab's 3 methods with dispersion agree on the sign, and span 0.31 eV, or 11% of r²SCAN+rVV10's value."}], "states": [{"state": "the reaction's top", "energy_eV": 3.03, "lengths_Å": {"Mo145–O93": 2.83, "Mo145–C146": 2.99}, "height_of_its_Mo_above_the_undisturbed_layer's_highest_heavy_atom_Å": 1.2, "bonded_neighbours_Å": {"O93": "C92 1.22", "Mo145": "C156 1.93, C150 2.03, C148 2.05, C154 2.05, C152 2.06", "C146": "O147 1.13"}, "bader_charges_e": {"O93": -1.15, "Mo145": 1.44, "C146": 1.17}, "work_function_eV": 5.78, "dipole_e_Å": -0.79}, {"state": "the products on the surface", "energy_eV": 2.52, "lengths_Å": {"Mo145–O93": 2.25, "Mo145–C146": 5.38}, "height_of_its_Mo_above_the_undisturbed_layer's_highest_heavy_atom_Å": 0.8, "bonded_neighbours_Å": {"O93": "C92 1.24, Mo145 2.25", "Mo145": "C156 1.96, C150 2.04, C148 2.04, C154 2.06, C152 2.06, O93 2.25", "C146": "O147 1.13"}, "bader_charges_e": {"O93": -1.18, "Mo145": 1.49, "C146": 1.22}, "work_function_eV": 5.74, "dipole_e_Å": -0.76}, {"state": "the surface without what leaves", "energy_eV": 2.7, "lengths_Å": {"Mo145–O93": 2.25}, "height_of_its_Mo_above_the_undisturbed_layer's_highest_heavy_atom_Å": 0.8, "bonded_neighbours_Å": {"O93": "C92 1.24, Mo145 2.25", "Mo145": "C156 1.96, C150 2.03, C148 2.04, C154 2.05, C152 2.06, O93 2.25"}, "bader_charges_e": {"O93": -1.19, "Mo145": 1.49}, "work_function_eV": 5.74, "dipole_e_Å": -0.76}], "positions_Å": {"the reaction's top": "C92 4.17 8.96 15.62; O93 3.17 8.87 16.32; Mo145 2.43 8.04 18.92; C146 3.02 10.91 18.31; O147 2.82 11.91 18.79; C148 3.95 6.67 18.93; O149 4.72 5.83 18.99; C150 1.49 6.76 17.65; O151 0.95 5.95 17.05; C152 3.39 9.05 20.43; O153 3.89 9.51 21.35; C154 0.76 9.23 19.01; O155 -0.21 9.83 19.09; C156 1.64 7.01 20.35; O157 1.17 6.38 21.20"}, "notes_on_the_results": {"doubts": ["Its saddle wasn't followed down to the reactants and the products."]}}], "rates": {"celsius": [150, 250, 350], "gas_pressure_Pa": 10, "log10_collisions_with_a_site_per_second": [4.2, 4.2, 4.1], "the_whole_molecule": {"vibrations": "estimated", "entropy_of_adsorption_J_per_mol_K_at_250_C_and_1_bar": -162, "desorption": {"log10_prefactor_per_second_at_250_C": 16.4, "arrhenius_activation_energy_eV_at_250_C": {"r²SCAN+rVV10": 0.37, "optB88-vdW": 0.44}, "log10_rate_constant_per_second": {"r²SCAN+rVV10": [11.9, 12.8, "at once"], "rev-vdW-DF2": ["at once", "at once", "at once"], "optB88-vdW": [11.2, 12.2, 12.9]}}, "log10_share_of_sites_taken_if_it_did_not_react": {"r²SCAN+rVV10": [-7.7, -8.7, -9.3], "rev-vdW-DF2": [-9.8, -10.4, -10.7], "optB88-vdW": [-7.0, -8.0, -8.7], "spread": [2.8, 2.4, 2.0]}}, "reactions": [{"equation": "Mo(CO)₆ → Mo(CO)₅* + CO*"}, {"equation": "[C₅HF₆O₂]* + Mo(CO)₆ → [C₅HF₆O₂]Mo(CO)₅* + CO, where the inhibitor's group is in square brackets", "vibrations": "estimated", "over_its_transition_state_from_the_bound_molecule": {"log10_prefactor_per_second_at_250_C": 12.1, "arrhenius_activation_energy_eV_at_250_C": {"r²SCAN+rVV10": 3.42, "rev-vdW-DF2": 3.39, "optB88-vdW": 3.27}, "log10_rate_constant_per_second": {"r²SCAN+rVV10": [-28.6, -20.8, -15.5], "rev-vdW-DF2": [-28.2, -20.5, -15.3], "optB88-vdW": [-26.9, -19.4, -14.4], "spread": [1.7, 1.4, 1.1]}}, "log10_reverse_rate_constant_per_second": {"r²SCAN+rVV10": [6.2, 7.3, 8.1], "rev-vdW-DF2": [6.3, 7.4, 8.2], "optB88-vdW": [5.9, 7.1, 7.9], "spread": [0.4, 0.3, 0.3]}, "desorption_of_its_by_product": "at once", "log10_chance_that_a_colliding_molecule_reacts_before_it_leaves": {"r²SCAN+rVV10": [-40.5, -33.6, -28.9], "rev-vdW-DF2": [-42.3, -35.0, -30.1], "optB88-vdW": [-38.1, -31.6, -27.2], "spread": [4.2, 3.4, 2.9]}, "log10_rate_per_site_per_second_if_it_were_the_only_reaction": {"r²SCAN+rVV10": [-36.3, -29.5, -24.8], "rev-vdW-DF2": [-38.1, -30.9, -26.0], "optB88-vdW": [-33.9, -27.5, -23.1], "spread": [4.2, 3.4, 2.9]}}]}}, "on_the_layer_with_one_molecule_missing": {"the_layer_alone": {"room_above_the_roomiest_site_Å": 3.3, "work_function_eV": 5.31, "dipole_e_Å": -0.39}, "binding": {"value": {"quantity": "adsorption energy of the whole precursor, which is negative where it binds", "eV": {"r²SCAN+rVV10": -1.04, "optB88-vdW": -1.02, "rev-vdW-DF2": -0.75}, "agreement": "The slab's 3 methods with dispersion agree on the sign, and span 0.29 eV, or 28% of r²SCAN+rVV10's value."}, "held_by": "bonding of its O to the face's Mo", "shortest_distances_Å": {"its O to the face's Mo": 2.26}, "height_of_its_Mo_above_the_undisturbed_layer's_highest_heavy_atom_Å": 1.0, "bader_charge_of_the_bound_molecule_e": -0.02}, "reactions": [{"sort": "scission of its Mo–CO bond", "equation": "Mo(CO)₆ → Mo(CO)₅* + CO*"}], "not_searched": ["No further reaction was searched, since in the learned potential the precursor reacts freely with the face itself."], "rates": {"celsius": [150, 250, 350], "gas_pressure_Pa": 10, "log10_collisions_with_a_site_per_second": [4.2, 4.2, 4.1], "the_whole_molecule": {"vibrations": "estimated", "entropy_of_adsorption_J_per_mol_K_at_250_C_and_1_bar": -171, "desorption": {"log10_prefactor_per_second_at_250_C": 16.9, "arrhenius_activation_energy_eV_at_250_C": {"r²SCAN+rVV10": 1.01, "rev-vdW-DF2": 0.72, "optB88-vdW": 0.99}, "log10_rate_constant_per_second": {"r²SCAN+rVV10": [4.9, 7.2, 8.7], "rev-vdW-DF2": [8.3, 9.9, 11.0], "optB88-vdW": [5.0, 7.3, 8.8], "spread": [3.4, 2.7, 2.3]}}, "log10_share_of_sites_taken_if_it_did_not_react": {"r²SCAN+rVV10": [-0.7, -3.0, -4.6], "rev-vdW-DF2": [-4.1, -5.8, -6.9], "optB88-vdW": [-0.9, -3.2, -4.7], "spread": [3.4, 2.8, 2.3]}}, "reactions": [{"equation": "Mo(CO)₆ → Mo(CO)₅* + CO*"}]}}, "run_times": ["annealing of the layer with the learned potential PET-MAD and D3(BJ), 2 runs (130 to 144 atoms): 277 to 703 s each on 16 vCPUs (Intel Xeon).", "search for the precursor's poses on the layer with the learned potential PET-MAD and D3(BJ), 2 runs (143 to 157 atoms): 496 to 713 s each on 16 vCPUs (AMD EPYC).", "search for the precursor's reaction in the layer with the learned potential PET-MAD and D3(BJ), 3 runs (143 to 157 atoms): 2,382 to 3,727 s each on 16 vCPUs (AMD EPYC, Intel Xeon).", "r²SCAN+rVV10 relaxation of a molecule in the DFT code, with the learned potential PET-MAD choosing the steps, 2 runs (2 to 13 atoms): 12 to 93 s each on 8 vCPUs (AMD EPYC).", "r²SCAN+rVV10 single point of a molecule in the DFT code, with a search for lower electronic states, 2 runs (2 to 13 atoms): 19 to 57 s each on 8 vCPUs (AMD EPYC).", "r²SCAN+rVV10 relaxation, with the learned potential PET-MAD choosing the steps, 14 runs (130 to 157 atoms): 61 to 1,629 s each on 16 vCPUs (AMD EPYC, Intel Xeon).", "anneals by molecular dynamics, and relaxations with a learned potential, and not DFT, 6 runs (143 to 157 atoms): 68 to 240 s each on one shared H100.", "r²SCAN+rVV10 single point, with a search for lower electronic states, 13 runs (130 to 157 atoms): 1,231 to 8,885 s each on 16 vCPUs (AMD EPYC, Intel Xeon).", "r²SCAN+rVV10 search for a saddle in the DFT code, with the learned potential PET-MAD choosing the steps, 6 runs (143 to 157 atoms): 582 to 5,362 s each on 16 vCPUs (AMD EPYC, Intel Xeon).", "a run of the DFT code that needed more memory, 11 runs (144 to 157 atoms): 972 to 2,955 s each on 16 vCPUs (AMD EPYC, Intel Xeon).", "r²SCAN+rVV10 single point, with a search for lower electronic states (157 atoms): 1,345 s on 32 vCPUs (AMD EPYC).", "r²SCAN+rVV10 held relaxation, with the learned potential PET-MAD choosing the steps, 2 runs (143 to 157 atoms): 302 to 724 s each on 16 vCPUs (AMD EPYC).", "rev-vdW-DF2 single point, with a search for lower electronic states, 4 runs (144 to 157 atoms): 396 to 816 s each on 32 vCPUs (AMD EPYC, Intel Xeon).", "optB88-vdW single point, with a search for lower electronic states, 6 runs (144 to 157 atoms): 448 to 1,698 s each on 32 vCPUs (AMD EPYC, Intel Xeon).", "rev-vdW-DF2 single point of a molecule in the DFT code, with a search for lower electronic states, 2 runs (2 to 13 atoms): 11 to 28 s each on 8 vCPUs (AMD EPYC).", "optB88-vdW single point of a molecule in the DFT code, with a search for lower electronic states, 2 runs (2 to 13 atoms): 10 to 29 s each on 8 vCPUs (AMD EPYC).", "rev-vdW-DF2 single point, with a search for lower electronic states, 10 runs (130 to 157 atoms): 718 to 3,190 s each on 16 vCPUs (AMD EPYC, Intel Xeon).", "optB88-vdW single point, with a search for lower electronic states, 8 runs (130 to 157 atoms): 813 to 1,385 s each on 16 vCPUs (AMD EPYC, Intel Xeon)."]}